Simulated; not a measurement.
{"formula": "Ba4SrO5", "space_group": "I4/m", "property": "infrared spectrum", "method": {"name": "r²SCAN, from the harmonic vibrations at Γ and the Born charges", "program": "dft", "known_error": "In our tests of r²SCAN on 200 measured infrared and Raman lines of 41 crystals, half of the frequencies were within 1.6% and nine in ten within 7%, soft ones worst, but no intensity was compared with a measurement."}, "notes": ["By symmetry, the optical modes are 4Ag + 4Bg + 2Eg, seen in Raman spectra alone; 3Au + 5Eu, seen in infrared spectra alone; and 2Bu, seen in neither.", "The lines are at their harmonic, transverse frequencies. Stability away from Γ wasn't calculated. Intensities are areas, averaged over directions and for a mole of the formula as it's written. A relative one has the largest as 100, and is null where symmetry forbids the line. Brackets give the direction of the field that is absorbed. Only the main shares of the kinetic energy are given. A line with no motion named may still stretch bonds.", "The remaining notes are on the crystal's structure and ground state.", "The gap in r²SCAN is typically 20 to 30% too narrow, by our tests."], "structure": {"cell": {"a": 8.648, "c": 5.472}, "sites": [["Ba", "8h", 0.2024, 0.3985, 0], ["Sr", "2a", 0, 0, 0], ["O", "2b", 0, 0, 0.5], ["O", "8h", 0.0953, 0.7137, 0]], "relaxed_in": "r²SCAN", "starting_structure": "a calculated one from the Alexandria database"}, "values": {"infrared_active_lines": 8, "strongest_line_cm-1": 125, "its_intensity_km_per_mol": 3209, "total_intensity_km_per_mol": 7284, "highest_polar_longitudinal_frequency_cm-1": 421, "lines": [{"frequency_cm-1": 71, "symmetry": "Au (∥ c)", "relative_intensity": 28, "raman_active": false, "kinetic_energy": "O 58%, Sr 42%", "motion": "stretches Sr–O"}, {"frequency_cm-1": 84, "symmetry": "Ag", "relative_intensity": null, "raman_active": true, "kinetic_energy": "Ba 100%"}, {"frequency_cm-1": 85, "symmetry": "Bg", "relative_intensity": null, "raman_active": true, "kinetic_energy": "Ba 100%"}, {"frequency_cm-1": 86, "symmetry": "Eu (⊥ c)", "relative_intensity": 21, "raman_active": false, "kinetic_energy": "Ba 70%, O 15%, Sr 15%"}, {"frequency_cm-1": 101, "symmetry": "Bu", "relative_intensity": null, "raman_active": false, "kinetic_energy": "Ba 98%"}, {"frequency_cm-1": 106, "symmetry": "Eg", "relative_intensity": null, "raman_active": true, "kinetic_energy": "Ba 99%"}, {"frequency_cm-1": 124, "symmetry": "Au (∥ c)", "relative_intensity": 33, "raman_active": false, "kinetic_energy": "O 42%, Sr 35%, Ba 23%"}, {"frequency_cm-1": 125, "symmetry": "Eu (⊥ c)", "relative_intensity": 100, "raman_active": false, "kinetic_energy": "O 63%, Ba 33%", "motion": "stretches Ba–O"}, {"frequency_cm-1": 127, "symmetry": "Bg", "relative_intensity": null, "raman_active": true, "kinetic_energy": "Ba 99%"}, {"frequency_cm-1": 129, "symmetry": "Ag", "relative_intensity": null, "raman_active": true, "kinetic_energy": "Ba 99%"}, {"frequency_cm-1": 152, "symmetry": "Eu (⊥ c)", "relative_intensity": 18, "raman_active": false, "kinetic_energy": "Sr 64%, Ba 20%, O 16%", "motion": "stretches Sr–O"}, {"frequency_cm-1": 182, "symmetry": "Bu", "relative_intensity": null, "raman_active": false, "kinetic_energy": "O 98%", "motion": "stretches Ba–O"}, {"frequency_cm-1": 183, "symmetry": "Bg", "relative_intensity": null, "raman_active": true, "kinetic_energy": "O 99%"}, {"frequency_cm-1": 187, "symmetry": "Eg", "relative_intensity": null, "raman_active": true, "kinetic_energy": "O 99%", "motion": "stretches Ba–O"}, {"frequency_cm-1": 198, "symmetry": "Ag", "relative_intensity": null, "raman_active": true, "kinetic_energy": "O 100%", "motion": "stretches Ba–O"}, {"frequency_cm-1": 208, "symmetry": "Au (∥ c)", "relative_intensity": 16, "raman_active": false, "kinetic_energy": "O 89%"}, {"frequency_cm-1": 231, "symmetry": "Eu (⊥ c)", "relative_intensity": 9, "raman_active": false, "kinetic_energy": "O 97%", "motion": "stretches Ba–O"}, {"frequency_cm-1": 292, "symmetry": "Ag", "relative_intensity": null, "raman_active": true, "kinetic_energy": "O 99%"}, {"frequency_cm-1": 298, "symmetry": "Bg", "relative_intensity": null, "raman_active": true, "kinetic_energy": "O 100%", "motion": "stretches Ba–O"}, {"frequency_cm-1": 309, "symmetry": "Eu (⊥ c)", "relative_intensity": 2, "raman_active": false, "kinetic_energy": "O 98%", "motion": "stretches Ba–O"}]}, "ground_state": {"method": "r²SCAN", "program": "dft", "energy_above_hull_meV_per_atom": 15, "magnetic_order": "none"}, "notes_on_the_results": {"notes": ["The Born charges, as means over directions and each element's atoms, are 2.72 for Ba, 2.39 for Sr and −2.65 for O."]}, "run_times": {"this_property": ["r²SCAN DFPT Γ-point phonons, permittivity and Born charges with their ground state (10 atoms, 96 k-points, further k-points of its own for the field's response): 28 s on 16 vCPUs (AMD EPYC)."]}}